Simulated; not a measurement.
{"property": "adsorption energy", "adsorbate": "SiH3(NMe2)", "adsorbate_name": "(dimethylamino)silane", "adsorbate_formula": "C2H9NSi", "surface": "amorphous SiO₂ with 4.1 OH per nm²", "series": ["Adsorption of the dimethylaminosilanes on amorphous SiO₂ with 4.1 OH per nm², changing the number of amino groups", "Adsorption of the monoaminosilanes on amorphous SiO₂ with 4.1 OH per nm², changing the amino group", "Adsorption of SiH3(NMe2) on hydroxylated amorphous oxides, changing the oxide", "Adsorption of SiH3(NMe2) on hydroxylated SiO₂, changing its form and face", "Adsorption of SiH3(NMe2) on the metals, nitrides and oxides that meet in selective deposition, changing the surface", "Adsorption of SiH3(NMe2) on amorphous SiO₂, changing how the surface is ended"], "definition": "The energy of the slab with one adsorbate, less those of the relaxed clean slab and the free adsorbate, so that a negative one means binding. It has no zero-point, thermal or spin–orbit term.", "method": "Plane-wave PAW DFT, with a dipole correction and Gaussian smearing of 0.01 eV, extrapolated to none. r²SCAN+rVV10 relaxed the slabs at a cutoff of 570 eV with the Γ point. rev-vdW-DF2, RPBE-D3, HSE06-D3 and ωB97M-V are self-consistent single points on those structures, at 510 eV (570 for ωB97M-V). D3 is the dftd3 library's, with zero damping for RPBE and Becke–Johnson damping for HSE06. The free adsorbate is in a box, at Γ, relaxed from a conformer that the learned potential OrbMol chose. The DFT code's cutoffs are the middle of a smooth edge, and its single points have its search for lower electronic states. The slab's runs have no spin, and that with the adsorbate was tested for a magnetic state.", "slab": "The slab was cut from a glass that the learned potential PET-MAD-S 1.6 quenched from the melt, and that r²SCAN+rVV10 relaxed to zero stress. Its lower part is held, and the cut bonds there are capped with H or OH. That potential chose which silanols to condense, and annealed the top, and r²SCAN+rVV10 then chose among several forms. Its cell has 60 O, 29 Si and 12 H, and one adsorbate on one side, which is 0.69 per nm².", "search": "The learned potential PET-MAD with D3 and another learned potential proposed poses from 240 starts and 48 further moves. DFT took a few steps in 11 trials, and went on to relax 5. The search was for the whole molecule, and didn't look for its reactions, whose products may lie much lower. One of DFT's starts was a structure from a separate study on the same slab. Whichever whole structure was lowest was relaxed further, with a tolerance of 0.005 eV/Å. Starts were put in contact, so a barrier may lie between the gas and a structure here.", "known_errors": "Against 14 measured energies of small molecules on hydroxylated silica, r²SCAN+rVV10 failed our check. It missed them by 0.51 eV on average (95% of their mean), mostly binding too strongly, and changes between like cases by 0.30 eV (326%). The other methods' errors in the energies were 83% in rev-vdW-DF2, 78% in RPBE-D3, 101% in HSE06-D3 and 93% in ωB97M-V. All but one of those cases set a powder against the best site of a small patch of glass, which has deep hollows and strained Si. They leave out additions across a Si–O bond, by a rule made after the first results. On quartz, the one crystal, r²SCAN+rVV10's error was 5%. None of those adsorbates had Si. In 76 adsorptions of molecules on silicon and, less often, its oxide and nitride, mostly weak ones, the mean differences from our values corrected to CCSD(T) were 8% (0.05 eV) for r²SCAN+rVV10, 10% for rev-vdW-DF2, 12% for ωB97M-V, 15% for RPBE-D3 and 17% for HSE06-D3. In 70 random cases, two searches that were at least as thorough as this one differed by over 0.05 eV in five (by up to 1.2 eV, or about 50%), and in a sixth only one of them found a minimum with the molecule whole. So a lower structure is missed in a few per cent or more. In 25 cases, 1.3 to 2 times the area moved the energy by 0.02 eV on average (1%), and 0.19 at most. In 27 cases on nine crystalline faces, a slab half as thick again moved it by 0.01 eV on average (1%) and 0.08 at most, but on rutile TiO₂(110) the thickness moved it by up to 0.3 eV (12%). ", "notes": ["This is one patch of 1.5 nm² of one glass, whose sites differ from each other and from other patches'. It has strained small rings, and hollows about 5 Å deep.", "Relaxed again without the adsorbate, the slab ended 0.02 eV below its first form in r²SCAN+rVV10, and the energies count from that lower one.", "The energies here count from a higher, metastable form."], "adsorption_energy_eV": {"r²SCAN+rVV10": -0.92, "rev-vdW-DF2": -0.94, "RPBE-D3": -0.95, "HSE06-D3": -1.0, "ωB97M-V": -0.87}, "agreement": "The 5 functionals agree on the sign. They span 0.13 eV, or 14% of r²SCAN+rVV10's value.", "log10_of_the_desorption_rate_per_s": {"about": "Only an estimate, which takes the binding energy for the barrier. Its prefactor of 1e16 per second is assumed, and could be off by two or three powers of ten. Each 0.1 eV of error in the energy is about another, and r²SCAN+rVV10 mostly binds too strongly, so the true rate is probably higher, and may lie outside the range. A reaction may come first.", "150 °C": {"r²SCAN+rVV10": 5, "range_over_the_functionals": [4, 6]}, "300 °C": {"r²SCAN+rVV10": 8, "range_over_the_functionals": [7, 8]}}, "in_r²SCAN+rVV10": {"geometry": {"about": "A bond here is a distance within 0.4 Å of the sum of two covalent radii, or 0.3 Å with H.", "binding": "No atom of it is within bonding distance of the surface. It accepts 1 hydrogen bond.", "hydrogen_bonds_ang": [{"surface O–H···N": 1.58}], "height_of_its_lowest_C_over_the_outermost_O_ang": -1.4, "its_most_changed_bonds_free_and_adsorbed_ang": {"Si–N": [[1.717, 1.764]], "C–N": [[1.45, 1.476], [1.45, 1.475]], "Si–H": [[1.496, 1.477], [1.483, 1.489], [1.483, 1.48]]}, "largest_move_in_the_slab_but_for_H_ang": {"O": 0.32}, "shortest_distance_to_its_periodic_images_ang": 8.48}, "parts_of_the_energy_eV": {"straining_the_slab": 0.31, "straining_the_adsorbate": 0.08, "joining_the_two_in_those_shapes": -1.31}, "rVV10's_term_within_the_whole_eV": -0.35, "bader_charges_e": {"net_on_the_adsorbate's_atoms": 0.12, "at_its_closest_bonds_before_and_after": {"surface H (which had bonds to 1 O)": [0.62, 0.61], "adsorbate N (which had bonds to 2 C and 1 Si)": [-1.54, -1.48]}}, "dipole_of_the_free_adsorbate_debye": 1.03, "shift_of_the_vacuum_level_on_adsorption_eV": 0.1, "other_relaxed_structures": [{"binding": "No atom of it is within bonding distance of the surface. It accepts 1 hydrogen bond.", "energy_from_the_same_zero_eV": -0.8}, {"binding": "No atom of it is within bonding distance of the surface, and it has no ordinary hydrogen bond.", "energy_from_the_same_zero_eV": -0.65}], "structure": {"about": "In Å, from the slab's nearest atom, with z along the outward normal.", "cell_ang": [[12.048, 0.0, 0.0], [-0.184, 12.041, 0.0], [0.0, 0.0, 32.0]], "adsorbate": ["Si -2.68 -0.56 0.05", "H -4.02 0.07 0.13", "H -2.40 -1.33 1.29", "H -2.59 -1.42 -1.15", "C -1.49 1.41 -1.37", "N -1.43 0.67 -0.10", "C -1.37 1.61 1.04", "H -0.59 2.02 -1.49", "H -2.36 2.08 -1.41", "H -1.54 0.71 -2.21", "H -0.50 2.26 0.93", "H -2.27 2.24 1.08", "H -1.28 1.06 1.97"], "nearest_atoms_of_the_slab": ["H 0.00 0.00 0.00", "O 0.99 -0.36 0.02", "O 1.01 3.93 -0.63", "O -4.16 3.91 -2.36", "O 0.99 -0.52 -2.57", "O -3.17 -3.72 -2.78", "O 1.84 2.72 -2.90", "H 1.82 0.98 -0.27", "Si 2.18 3.05 -1.32", "O -4.42 1.29 -3.40", "O 0.15 -2.57 -1.13", "O -4.16 -1.37 -3.83", "O 2.46 1.71 -0.49", "H 0.92 4.87 -0.84", "Si -4.95 2.84 -3.30", "H -6.82 -1.69 0.26", "O -1.36 -4.63 -1.11", "O -6.87 2.00 -0.19", "O 0.30 4.68 -3.55", "O -1.98 3.73 -4.46", "Si -4.11 -3.01 -3.91", "Si 1.25 -1.39 -1.20", "Si -2.56 -5.06 -2.09", "Si 0.03 -4.07 -1.68", "Si 1.55 3.77 -4.08", "O -6.85 -2.49 -0.28", "O -1.72 0.45 -6.05", "O 0.43 -0.70 -5.26"]}}, "orbital_levels_from_the_vacuum_eV": {"about": "A thin slab's edges differ from a thick crystal's, and may be those of either face. An empty level within 1.2 eV of the vacuum is left out.", "r²SCAN+rVV10": {"free_adsorbate": {"highest_filled": -5.36}, "clean_slab_on_the_mesh": {"highest_filled": -7.92, "lowest_empty": -1.73}, "with_the_adsorbate_on_the_mesh": {"highest_filled": -6.74, "lowest_empty": -1.81, "shares_of_those_on_the_adsorbate": [0.8, 0.05]}}, "HSE06": {"free_adsorbate": {"highest_filled": -6.06}, "clean_slab_on_the_mesh": {"highest_filled": -8.86, "lowest_empty": -1.55}, "with_the_adsorbate_on_the_mesh": {"highest_filled": -7.41, "lowest_empty": -1.59, "shares_of_those_on_the_adsorbate": [0.81, 0.04]}}}, "runs_below": "They are those on the slab with its adsorbate, and any that ran out of memory. The references' had like inputs, and are left out with their warnings. The first steps were stopped after six on purpose, which the DFT code can call a failure.", "run_times": ["relaxations with a learned potential, and not DFT (114 atoms): 44 s on one shared H100.", "search for poses with the learned potential PET-MAD-S 1.6.0 and D3 (114 atoms): 1,812 s on 16 vCPUs (AMD EPYC).", "r²SCAN+rVV10 first steps from several poses in the DFT code, 3 runs (114 atoms): 219 to 378 s each on 8 vCPUs (AMD EPYC).", "r²SCAN+rVV10 relaxation, 5 runs (114 atoms): 71 to 450 s each on 8 vCPUs (AMD EPYC, AMD EPYC 9755).", "r²SCAN+rVV10 single point, 3 runs (114 atoms): 124 to 298 s each on 8 vCPUs (AMD EPYC, AMD EPYC 9755).", "rev-vdW-DF2 and RPBE single points (114 atoms): 53 s on 8 vCPUs (AMD EPYC 9755).", "HSE06 single point (114 atoms): 547 s on 8 vCPUs (AMD EPYC 9755).", "run in the DFT code that needed more memory: 700 s on 8 vCPUs (AMD EPYC 9755).", "ωB97M-V single point (114 atoms): 631 s on 16 vCPUs (AMD EPYC 9755)."]}